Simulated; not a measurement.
{"formula": "KNa3Pa4O12", "space_group": "Im-3", "property": "electric field gradients and quadrupole couplings", "method": {"name": "r²SCAN", "program": "dft", "known_error": "In our tests on 74 crystals, 83 quadrupole couplings of various elements lay typically 10% from the measured ones, and within 25% four times in five, though small ones can be far off."}, "notes": ["The gradients are for atoms at rest. Vzz is the tensor's principal value of largest size. A coupling is the size of eQVzz/h, for the isotope's tabulated quadrupole moment Q (Stone, IAEA, INDC(NDS)-0833, 2021). The gradients are calculated with harder PAW data than usual, which can change the gradients at elements other than Pa by about a tenth.", "Spin–orbit coupling is left out, which can move the gradients at and beside Pa. In our tests it moved some heavy elements' by next to nothing, and Bi's in Bi₂Se₃ by over half.", "The remaining notes are on the crystal's structure and ground state.", "Few compounds of Pa have been made, so a missing competing phase is likelier than usual.", "Where empty 5f levels set the gap, that in r²SCAN can be far narrower than a hybrid functional's, and we haven't tested it against measurement.", "With spin–orbit coupling a gap in r²SCAN is usually too narrow, so it needn't be nearer the real one than the gap without."], "values": {"sites": {"K": {"Vzz_1e21_V_per_m2": 0.0}, "Na": {"Vzz_1e21_V_per_m2": 2.18, "asymmetry": 0.05, "isotope": "23Na", "quadrupole_coupling_size_MHz": 5.47, "highest_NQR_line_MHz": 2.74}, "Pa": {"Vzz_1e21_V_per_m2": 3.01, "asymmetry": 0.0, "Vzz_axis": "along ⟨111⟩"}, "O": {"Vzz_1e21_V_per_m2": -0.126, "asymmetry": 0.07, "isotope": "17O", "quadrupole_coupling_size_MHz": 0.078, "highest_NQR_line_MHz": 0.023}}}, "structure": {"cell": {"a": 8.427}, "sites": [["K", "2a", 0, 0, 0], ["Na", "6b", 0, 0.5, 0.5], ["Pa", "8c", 0.25, 0.25, 0.25], ["O", "24g", 0, 0.1984, 0.2934]], "relaxed_in": "r²SCAN", "starting_structure": "a calculated one from the Alexandria database"}, "ground_state": {"method": "r²SCAN", "program": "dft", "energy_above_hull_meV_per_atom": 7, "magnetic_order": "none"}, "notes_on_the_results": {"notes": ["Among the atoms of Pa, Vzz lies along 4 different directions."]}, "run_times": {"this_property": ["r²SCAN single point with electric field gradients (20 atoms, 5×5×5 k-mesh, 800 eV cutoff): 1.8 min on 4 vCPUs (Intel Xeon)."]}}